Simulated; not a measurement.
{"formula": "CaGa2Br6", "space_group": "R3", "property": "relaxed structure and formation energy", "method": {"name": "r²SCAN+rVV10", "program": "dft", "known_error": "On layered crystals in our tests, it missed measured formation enthalpies by 0.08 eV per atom and volumes by 1.9% on average. Its competing phases and elements may have used any of our builds. Put on one zero, their energies agreed within 0.13 meV per atom in nine of ten, but about one magnetic run in fifty ended in another state."}, "notes": ["The hull is built from a list of measured and predicted phases of these elements, in the same method. Most of those were relaxed by a learned potential and then loosely by DFT, which in a few left the potential's cell as it was.", "A label such as Ga1 counts that element's sites, in the structure's order.", "The formation energy is relative to fcc Ca, α-Ga and solid Br₂.", "Our list of phases has no other structure of this formula, so none was compared.", "The gap of a halide in r²SCAN+rVV10 is typically 25 to 35% too narrow, by our tests."], "values": {"formation_energy_eV_per_atom": -1.32, "energy_above_hull_meV_per_atom": 5, "cohesive_energy_eV_per_atom": 3.23, "band_gap_eV": 3.49, "gap_is_direct": false, "least_direct_gap_eV": 3.59, "density_g_per_cm3": 3.81, "volume_Å3_per_atom": 31.94, "magnetic_order": "none", "dimensions_of_bonding": 2, "is_polar": true, "nearest_neighbours_Å": {"Ga–Ga": 2.36, "Ga–Br": 2.39, "Ca–Br": 2.95}, "neighbours": {"Ca": "6 Br at 2.95 Å [CaBr₆ octahedron, angles 80 to 101°]", "Ga1": "1 Ga at 2.36 Å and 3 Br at 2.39 Å [GaBr₃, with angles of 109°]", "Ga2": "1 Ga at 2.36 Å and 3 Br at 2.39 Å [GaBr₃, with angles of 109°]", "Br1": "1 Ga at 2.39 Å and 1 Ca at 2.95 Å", "Br2": "1 Ga at 2.39 Å and 1 Ca at 2.95 Å"}, "lowest_mixture_of_other_formulas": [{"formula": "GaBr2", "space_group": "C2/m", "share_of_atoms": 0.667, "formation_energy_eV_per_atom": -0.838, "structure_is_from": "Alexandria"}, {"formula": "CaBr2", "space_group": "R-3m", "share_of_atoms": 0.333, "formation_energy_eV_per_atom": -2.298, "structure_is_from": "Alexandria"}], "energy_above_that_mixture_meV_per_atom": 5}, "structure": {"cell": {"a": 6.788, "c": 21.608}, "sites": [["Ca", "3a", 0, 0, 0], ["Ga", "3a", 0, 0, 0.2784], ["Ga", "3a", 0, 0, 0.3876], ["Br", "9b", 0.009, 0.3276, 0.0916], ["Br", "9b", 0.0087, 0.6822, 0.9082]], "relaxed_in": "r²SCAN+rVV10", "before_relaxation": {"source": "a guess, made by putting other elements into a known structure and scaling its cell", "space_group": "R3", "cell": {"a": 7.242, "c": 23.957}, "sites": [["Ca", "3a", 0, 0, 0], ["Ga", "3a", 0, 0, 0.2836], ["Ga", "3a", 0, 0, 0.3826], ["Br", "9b", 0.0553, 0.339, 0.0862], ["Br", "9b", 0.0569, 0.7188, 0.9134]]}}, "notes_on_the_results": {"notes": ["DFT reaches this structure both by itself and after a learned potential has taken the relaxation's first steps. No distortion of lower symmetry was looked for, except any that an order of spins or orbitals brings, so the crystal may be unstable against one.", "Through its 6 Br, Ca shares corners with 6 Ga. Through its 3 Br, each Ga shares corners with 3 Ca.", "The strongest bonds, judged by their lengths, form layers, and the shortest contact between those is Br–Br at 3.91 Å.", "The CaBr₂ in the mixture lies 7 meV per atom below a measured form, which is in space group Pnnm (COD 4031227).", "No moments survive from a start with parallel spins.", "The band gap is indirect, from the zone-boundary point k = (0, 0.5, 1) to the zone-boundary point k = (0, 0, 1.5). The least direct gap lies at the zone-boundary point k = (0, 0, 1.5). Here k is in the reciprocal axes of the conventional cell."]}, "run_times": {"relaxation_and_ground_state": ["The learned potential PET-MAD, first guess at the structure, which DFT may not use (9 atoms): 13 s on 4 vCPUs (Intel Xeon).", "r²SCAN+rVV10 single point, 2 runs (9 atoms, spin-polarised): 12 s (25 k-points) and 24 s (36 k-points) on 4 vCPUs (Intel Xeon).", "r²SCAN+rVV10 relaxation, 3 runs (9 atoms): from 6 s (25 k-points, 2 steps) to 30 s (36 k-points, 7 steps) on 4 vCPUs (Intel Xeon), summing to 58 s.", "r²SCAN+rVV10 relaxation (9 atoms, 196 k-points, 2 steps): 6 s on 16 vCPUs (Intel Xeon).", "r²SCAN+rVV10 single point with band energies, 2 runs (9 atoms, 50 k-points): 16 s (bands at 12 k-points) and 26 s (bands at 37 k-points) on 4 vCPUs (Intel Xeon).", "Together these used 12 vCPU-minutes."]}}